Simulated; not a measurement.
{"formula": "CaTa2O6", "space_group": "Pnma", "property": "Bader charges", "method": {"name": "r²SCAN, with Bader's analysis of the density", "program": "our DFT code", "known_error": "In our tests on over 100 crystals, our DFT code's and VASP's mean charges of an element differed by 0.01 e in the median, and by about 0.3 e at most, in perchlorates, where our DFT code's match a calculation with all the electrons."}, "notes": ["A Bader charge is not an oxidation state: in a salt it's usually smaller, and in an alloy it also counts how the atoms share the space.", "Our own script averages the atoms' charges, and gives any maximum of the density on a bond between two like atoms of a non-metal or metalloid to those atoms.", "The values leave out spin–orbit coupling.", "The remaining notes are on the crystal's structure and ground state.", "In a wide-gap oxide of Ti, V, Nb, Ta, Mo or W, the gap in r²SCAN is typically 0 to 15% below the measured edge of absorption, by our tests."], "structure": {"cell": {"a": 11.093, "b": 7.505, "c": 5.363}, "sites": [["Ca", "4c", 0.0419, 0.25, 0.0416], ["Ta", "8d", 0.1411, 0.5056, 0.538], ["O", "4c", 0.1449, 0.25, 0.4479], ["O", "4c", 0.378, 0.25, 0.1631], ["O", "8d", 0.0241, 0.5406, 0.2712], ["O", "8d", 0.2122, 0.061, 0.8704]], "relaxed_in": "r²SCAN", "starting_structure": "a measured one from the Crystallography Open Database"}, "values": {"mean_charges_e": {"Ca": 1.65, "Ta": 3.04, "O": -1.29}, "mean_basin_volumes_Å3": {"Ca": 11.7, "Ta": 9.1, "O": 13.6}}, "ground_state": {"method": "r²SCAN", "program": "our DFT code", "energy_above_hull_meV_per_atom": 0, "magnetic_order": "none"}, "run_times": {"this_property": ["Our DFT code, r²SCAN single point with Bader charges (36 atoms, 96 k-points): 23 s on 16 vCPUs (AMD EPYC)."]}}